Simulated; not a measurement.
{"formula": "Ca2SnGe", "space_group": "P2_1/m", "property": "plasma frequency and Fermi velocity", "method": {"name": "r²SCAN", "program": "The DFT code and BoltzTraP2 26.3.1", "known_error": "In our tests on 28 metals, its plasma frequencies missed the measured ones by 13% in the median and were mostly too high, most of all in the magnets Fe and FeSn, at 1.7 and 2.6 times the measured."}, "notes": ["BoltzTraP2 interpolated the bands from 270 irreducible k-points. The sums over the Fermi surface are at 300 K, without spin–orbit coupling. The plasma frequency is Drude's, unscreened. All electrons are taken to have one mean free path λ, which isn't calculated. Correlations that make electrons heavier are left out."], "values": {"plasma_frequency_eV": 2.93, "rms_fermi_velocity_1e5_m_per_s": 4.9, "resistivity_times_mean_free_path_1e-16_ohm_m2": 30.9, "lowest_plasma_frequency_eV": 2.24, "highest_plasma_frequency_eV": 3.25, "resistivity_times_mean_free_path_along_best_axis_1e-16_ohm_m2": 23.9, "resistivity_times_mean_free_path_along_worst_axis_1e-16_ohm_m2": 46.9}, "structure": {"cell": {"a": 6.09, "b": 4.169, "c": 8.99, "beta": 105.56}, "sites": [["Ca", "2e", 0.1911, 0.25, 0.4238], ["Ca", "2e", 0.7157, 0.25, 0.939], ["Sn", "2e", 0.6303, 0.25, 0.2899], ["Ge", "2e", 0.1293, 0.25, 0.7927]], "relaxed_in": "r²SCAN", "starting_structure": "a calculated one from the Alexandria database"}, "ground_state": {"method": "r²SCAN", "program": "dft", "energy_above_hull_meV_per_atom": 17, "magnetic_order": "none"}, "notes_on_the_results": {"notes": ["The plasma frequency is 3.25 eV along b, 3.18 along [101] and 2.24 at 23° from [10−1], with a root mean square of 2.93. On their own k-mesh, these sums have 0.37 states per eV and atom at the Fermi level.", "The resistivity times λ is 23.9 × 10⁻¹⁶ Ω m² along b, 29.4 at 2° from [101] and 46.9 at 20° from [10−1], with a harmonic mean of 30.9."]}, "run_times": {"this_property": ["r²SCAN single point with band energies, 3 runs (8 atoms, 240 k-points): from 10 s (bands at 102 k-points) to 16 s (bands at 320 k-points) on 16 vCPUs (AMD EPYC), summing to 39 s.", "BoltzTraP2, band interpolation and Boltzmann transport, 2 runs (8 atoms): 4 s (5 bands, 270 irreducible k-points) and 7 s (6 bands, 102 irreducible k-points) on 4 vCPUs (AMD EPYC).", "Together these used 11 vCPU-minutes."]}}